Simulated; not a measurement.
{"formula": "IrO2", "space_group": "P4_2/mnm", "property": "dilute substitutional solute", "of": {"solute": "F", "on_the_site_of": "O"}, "method": {"name": "r²SCAN supercell, relaxed in a fixed cell and corrected for its strain", "program": "dft", "known_error": "In pure non-magnetic metals, plain r²SCAN missed 22 measured heats of solution by 0.13 eV on average and up to 0.5, 32 changes of volume by 0.6 Å³ and up to 3.8, with transition metals' the worst, and 18 bindings with a vacancy by 0.07 eV and up to 0.2, and all three heats at saturation were 0.3 to 0.7 eV too high; no compound was checked."}, "notes": ["One atom of F took the place of one of O in a supercell of 72 atoms that repeats every 9.5 Å, and the atoms were relaxed in the fixed cell.", "No site between the atoms was calculated. Each relaxation kept its starting symmetry, so a lower form with less would have been missed. Zero-point motion and the entropy of vibrations are left out.", "The values leave out spin–orbit coupling."], "structure": {"cell": {"a": 4.487, "c": 3.162}, "sites": [["Ir", "2a", 0, 0, 0], ["O", "4f", 0.3087, 0.3087, 0]], "relaxed_in": "r²SCAN", "starting_structure": "a measured one from the Crystallography Open Database"}, "values": {"replaces": "O", "heat_of_solution_from_its_element_eV": -1.29, "chemical_potential_of_the_replaced_atom_for_that_heat_from_its_element_eV": -1.42, "heat_of_solution_at_saturation_eV": 0.78, "change_of_volume_Å3_per_solute_atom": 2.8}, "ground_state": {"method": "r²SCAN", "program": "dft", "energy_above_hull_meV_per_atom": 0, "magnetic_order": "none"}, "notes_on_the_results": {"notes": ["Its heat of solution on O is −1.29 eV, counted from F₂ molecules, so dissolving it gives off heat. That is for the growth of the host that favours the solute most, with a chemical potential, counted from the element at 0 K, of −1.42 eV for O, in equilibrium with elemental Ir. At saturation the heat on O is 0.78 eV, with chemical potentials, counted from the elements at 0 K, of −2.07 eV for F and −1.42 eV for O, in equilibrium with elemental Ir and solid Ir₂O₂F₃ (structure by analogy). The higher that is, the less dissolves there. The other elements' sites weren't calculated, and may be cheaper.", "Relaxing moves the nearest atoms: 3 Ir by 0.08 Å outwards on average. By the cell's stress and the host's bulk modulus, each atom of F would swell the crystal by 2.8 Å³, or 26% of a mean atom's volume. No moment was put on the solute."]}, "run_times": {"this_property": ["Choice of a supercell: 2 s on 16 vCPUs (AMD EPYC).", "r²SCAN single point, 5 runs: from 12 s (6 atoms, 2,160 k-points) to 4.5 min (72 atoms, 180 k-points) on 16 vCPUs (AMD EPYC), summing to 7.9 min.", "r²SCAN relaxation in a fixed cell, 2 runs (72 atoms, 3×3×3 k-mesh): 62 s (4 steps) and 89 s (5 steps) on 16 vCPUs (AMD EPYC).", "Together these used 2.8 vCPU-hours.", "Its runs, timed or not, include those on the perfect crystal, but not any shared ones behind its elements' energies and its competing phases."]}}